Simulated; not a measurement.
{"formula": "NpSnF6", "space_group": "Fm-3m", "property": "altermagnetism and spin splitting", "method": {"name": "r²SCAN+U (U = 1 eV on Np)", "program": "dft", "known_error": "Its classing of a given order agreed with a second analysis for all 137 antiferromagnets in our tests, so it is as sure as the calculated order and structure."}, "notes": ["In the calculated order, spins are opposed in half of the Np–Np pairs at 6.45 Å and in all at 9.12 Å. The real crystal's pattern can be another.", "The values leave out spin–orbit coupling.", "The remaining notes are on the crystal's structure and ground state.", "The moments on neptunium are the spins alone, without the orbital moment, which opposes the spin and is usually as large or larger. The real moments on neptunium, and their order, may be quite different, or they may vanish.", "With spin–orbit coupling a gap in r²SCAN+U is usually too narrow, so it needn't be nearer the real one than the gap without.", "r²SCAN+U can choose the wrong magnetic order, or give one to a crystal that really has none."], "structure": {"cell": {"a": 9.118}, "sites": [["Np", "4a", 0, 0, 0], ["Sn", "4b", 0.5, 0.5, 0.5], ["F", "24e", 0.239, 0, 0]], "relaxed_in": "r²SCAN+U (U = 1 eV on Np)", "starting_structure": "a calculated one from the Alexandria database"}, "values": {"is_altermagnet": false, "largest_spin_moment_within_a_sphere_μB": 2.6}, "ground_state": {"method": "r²SCAN+U", "program": "dft", "energy_above_hull_meV_per_atom": 133, "magnetic_order": "antiferromagnetic"}, "notes_on_the_results": {"notes": ["It isn't an altermagnet, since a translation takes one spin's atoms to the other's, which makes the two spins' bands the same at every k-point. None of the orders that were searched is one."]}}